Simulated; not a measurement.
{"formula": "Cs2LiTlCl6", "space_group": "Fm-3m", "property": "spin–orbit splittings at the band edges", "method": {"name": "r²SCAN with spin–orbit coupling", "program": "dft", "known_error": "In our tests on 11 semiconductors with no atom heavier than tellurium, r²SCAN's split-off energies were typically 5% under the measured ones (in Carrier and Wei, arXiv:cond-mat/0403409), while its gaps are usually too narrow, and its spin splittings have had only one test against measurement (Sakano et al., arXiv:1205.3005)."}, "notes": ["The bands, and so the gap, were made self-consistent with spin–orbit coupling, with no atom moved.", "The crystal has an inversion, which with time reversal keeps every level twofold, so no band's spins are split.", "The remaining notes are on the crystal's structure and ground state.", "The gap of a halide in r²SCAN+rVV10 is typically 25 to 35% too narrow, by our tests."], "values": {"r²SCAN_gap_without_the_coupling_eV": 2.07, "r²SCAN_gap_with_the_coupling_eV": 2.07, "valence_top_at": "Γ", "conduction_bottom_at": "Γ", "valence_spin_splitting_meV": 0, "valence_spin_splitting_coefficient_α_eV_Å": 0, "conduction_spin_splitting_meV": 0, "conduction_spin_splitting_coefficient_α_eV_Å": 0}, "structure": {"cell": {"a": 10.329}, "sites": [["Cs", "8c", 0.25, 0.25, 0.25], ["Li", "4a", 0, 0, 0], ["Tl", "4b", 0.5, 0.5, 0.5], ["Cl", "24e", 0.2488, 0, 0]], "relaxed_in": "r²SCAN+rVV10", "starting_structure": "a calculated one from the Materials Project"}, "ground_state": {"method": "r²SCAN+rVV10", "program": "dft", "energy_above_hull_meV_per_atom": 0, "magnetic_order": "none"}, "notes_on_the_results": {"notes": ["Without the coupling, the valence edge at Γ is a threefold level. With it, the second pair of levels there lies under 1 meV lower than the first, and the third 70 meV lower. The closest fit to one threefold level has a split-off energy of 70 meV. That doesn't count as a value, since without the coupling another level lies only 233 meV beyond it, and may be among those pairs.", "Without the coupling, the conduction edge isn't a threefold level that lies clear of the other bands, so it gets no split-off energy."]}, "run_times": {"this_property": ["r²SCAN single point, 2 runs (10 atoms): 6 s (4×4×4 k-mesh) and 6 s (5×5×5 k-mesh) on 4 vCPUs (AMD EPYC).", "r²SCAN single point with band energies, 2 runs (10 atoms, 4×4×4 k-mesh): 6 s (bands at 2 k-points) and 10 s (bands at 20 k-points) on 4 vCPUs (AMD EPYC).", "r²SCAN+SOC single point with band energies (10 atoms, 4×4×4 k-mesh, with a search for the band edges over many further k-points): 15 s on 16 vCPUs (Intel Xeon).", "Together these used 5.9 vCPU-minutes."]}}